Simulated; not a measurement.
{"material": "Al on H-terminated diamond(110)", "family": "contacts to diamond", "design": {"semiconductor": "diamond", "face": "(110)", "contact": "Al", "termination": "H"}, "name": "Al on H-terminated diamond(110)", "semiconductor": "diamond", "semiconductor_face": "(110)", "contact": "Al", "contact_structure": "fcc", "contact_space_group": "Fm-3m", "spin": "none, so any magnetic order is left out", "terminating_element": "H", "segregated_element": null, "method": "Periodic cells of alternating semiconductor and contact, each with two interfaces and its own orientation of the contact, which takes the strain. The learned potential PET-MAD chose each cell's endings and arrangement. Our DFT code then relaxed all but the semiconductor's middle in r²SCAN (PAW, 480 eV). A barrier joins r²SCAN's Fermi level to the bulk's HSE06 band edges through the electrostatic potential in that middle, with spin–orbit coupling in the valence edge. It and the interface energy are means of the cell's two interfaces. The interface energy is against the bulk semiconductor and the strained contact, whose strain energy is the learned potential's, at the chemical potentials given, which are in the middle of any range that is left free, and against the pure element for any added atoms. That with no reservoir has each cell at the potentials that favour it least, of those that the two crystals allow. A relaxation has settled once its forces are under 0.12 eV/Å and the next step promises under 0.03 eV, or once they are under 0.35 eV/Å and two steps have gained under 0.03 eV.", "check_against_measurements": {"summary": "This method failed its comparison with measurements on such contacts. Against published hole barriers of 38 contacts on bare or terminated diamond, it was 0.62 eV off (root mean square), and 0.31 eV too high on average. The difference between two contacts or terminations was 0.66 eV off, which ties with the 0.67 eV of predicting none. Compounds and interface energies are unchecked. That comparison came before terminated faces were made to keep their order, and a rerun of most of those cases was no better. The calculated gap is 5.30 eV, against a measured 5.47 (as quoted by Baumann and Nemanich, Journal of Applied Physics 83, 2072, 1998). So these values are this method's, and aren't known to be a real contact's.", "properties": {}}, "notes": ["every interface is clean and at 0 K; the search lets the outer 3 to 4 Å of each crystal mix, which for a reactive metal can take up most or all of the contact, as that may be only 11 Å thick", "the search is short and can miss the lowest arrangement, and the barriers have no image lowering or band bending", "the k-mesh is shifted to leave out the zone's centre, so states at a band's very edge aren't sampled; a negative barrier means that the Fermi level lies in the band, and its size is rough", "VASP supplied the band edges' small steps from the k-mesh to the true extrema, and the spin–orbit shift", "each face has one terminating atom for each of its outer atoms, and the search favoured arrangements that keep that layer on it under the contact"], "caution": "Some of these results are doubtful; see the notes after them.", "electron_barrier_eV": 4.91, "hole_barrier_eV": 0.38, "hse06_band_gap_eV": 5.3, "interface_energy_J_per_m2": 0.17, "interface_energy_with_no_reservoir_J_per_m2": 0.17, "values_are": "means over the cells", "cells_without_a_result": 0, "barrier_standard_error_eV": 0.08, "barrier_standard_error_is": "from the 0.14 eV by which such a contact's cells usually scatter", "chemical_potentials_against_the_elements_eV": {"C": 0.0, "Al": 0.0}, "cells": [{"contact_face": "(111)", "contact_strains_percent": [3.0, 0.9], "area_angstrom2": 35.9, "formula": "C104H16Al30", "electron_barrier_eV": 4.91, "hole_barrier_eV": 0.38, "interface_energy_J_per_m2": 0.07, "rough_electron_barriers_at_the_semiconductors_upper_and_lower_faces_from_the_field_in_its_middle_eV": [4.86, 4.97], "k_mesh": [6, 4, 1], "largest_force_eV_per_angstrom": 0.144, "relaxation_settled": true, "thickest_mixed_layer_angstrom": 0.0, "contact_atoms": 30, "contact_atoms_over_3.6_angstrom_from_the_semiconductors": 30, "structure_from_the_learned_potential": {"lattice_angstrom": [[-5.035, 0.0, 0.0], [-2.518, -7.121, 0.0], [-2.162, -1.12, 36.447]], "species": ["Al", "Al", "Al", "Al", "Al", "Al", "Al", "Al", "Al", "Al", "H", "H", "H", "H", "H", "H", "H", "H", "C", "C", "C", "C", "C", "C", "C", "C", "C", "C", "C", "C", "C", "C", "C", "C", "C", "C", "C", "C", "C", "C", "C", "C", "C", "C", "C", "C", "C", "C", "C", "C", "C", "C", "C", "C", "C", "C", "C", "C", "C", "C", "C", "C", "C", "C", "C", "C", "C", "C", "C", "C", "C", "C", "C", "C", "C", "C", "C", "C", "C", "C", "C", "C", "C", "C", "C", "C", "C", "C", "C", "C", "C", "C", "C", "C", "C", "C", "C", "C", "C", "C", "C", "C", "C", "C", "C", "C", "C", "C", "C", "C", "C", "C", "C", "C", "C", "C", "C", "C", "C", "C", "C", "C", "H", "H", "H", "H", "H", "H", "H", "H", "Al", "Al", "Al", "Al", "Al", "Al", "Al", "Al", "Al", "Al", "Al", "Al", "Al", "Al", "Al", "Al", "Al", "Al", "Al", "Al"], "cartesian_positions_angstrom": [[-4.563, -5.756, -14.189], [-4.563, -0.061, -14.188], [-2.047, -4.331, -14.187], [-2.047, -1.485, -14.185], [-4.564, -2.907, -14.182], [-1.204, -0.06, -11.904], [-6.24, -5.757, -11.903], [-3.723, -4.334, -11.894], [-1.205, -2.911, -11.892], [-3.722, -1.48, -11.885], [-5.031, -3.878, -7.818], [-3.77, -5.915, -7.82], [-5.028, -0.309, -7.811], [-2.519, -3.872, -7.817], [-6.289, -5.927, -7.811], [-3.777, -2.359, -7.815], [-1.259, -2.366, -7.807], [-2.53, -0.316, -7.816], [-5.035, -4.472, -6.901], [-6.295, -5.326, -6.9], [-5.033, -0.912, -6.901], [-3.774, -5.324, -6.902], [-3.777, -1.769, -6.897], [-2.516, -4.471, -6.904], [-1.26, -1.762, -6.898], [-2.522, -0.91, -6.9], [-5.037, -3.561, -5.667], [-3.775, -6.233, -5.666], [-2.517, -7.12, -5.671], [-5.036, -7.119, -5.669], [-6.296, -6.233, -5.667], [-2.516, -3.563, -5.67], [-1.26, -2.672, -5.668], [-3.775, -2.676, -5.662], [-2.519, -0.886, -4.403], [-5.038, -4.451, -4.403], [-3.777, -5.341, -4.404], [-1.26, -1.778, -4.406], [-3.776, -1.779, -4.404], [-2.518, -4.448, -4.404], [-6.296, -5.343, -4.403], [-5.035, -0.888, -4.405], [-5.036, -3.561, -3.147], [-6.294, -6.231, -3.147], [-2.518, -3.561, -3.147], [-3.777, -6.231, -3.147], [-2.518, 0.0, -3.147], [-3.777, -2.67, -3.147], [0.0, 0.0, -3.147], [-1.259, -2.67, -3.147], [-3.777, -1.78, -1.888], [-5.036, -4.451, -1.888], [-1.259, -1.78, -1.888], [-2.518, -4.451, -1.888], [-3.777, -5.341, -1.888], [-2.518, -0.89, -1.888], [-6.294, -5.341, -1.888], [-5.036, -0.89, -1.888], [-2.518, 0.0, -0.629], [-3.777, -2.67, -0.629], [0.0, 0.0, -0.629], [-1.259, -2.67, -0.629], [-2.518, -3.561, -0.629], [-3.777, -6.231, -0.629], [-5.036, -3.561, -0.629], [-6.294, -6.231, -0.629], [-3.777, -5.341, 0.629], [-2.518, -0.89, 0.629], [-6.294, -5.341, 0.629], [-5.036, -0.89, 0.629], [-1.259, -1.78, 0.629], [-2.518, -4.451, 0.629], [-3.777, -1.78, 0.629], [-5.036, -4.451, 0.629], [-2.518, -3.561, 1.888], [-3.777, -6.231, 1.888], [-5.036, -3.561, 1.888], [-6.294, -6.231, 1.888], [0.0, 0.0, 1.888], [-1.259, -2.67, 1.888], [-2.518, 0.0, 1.888], [-3.777, -2.67, 1.888], [-1.259, -1.78, 3.147], [-2.518, -4.451, 3.147], [-3.777, -1.78, 3.147], [-5.036, -4.451, 3.147], [-6.294, -5.341, 3.147], [-5.036, -0.89, 3.147], [-3.777, -5.341, 3.147], [-2.518, -0.89, 3.147], [-6.294, -6.229, 4.404], [-5.037, -7.122, 4.404], [-3.78, -6.228, 4.404], [-3.782, -2.671, 4.402], [-2.519, -7.118, 4.402], [-1.264, -2.673, 4.402], [-2.523, -3.56, 4.403], [-5.041, -3.561, 4.404], [-6.302, -5.34, 5.662], [-3.786, -1.782, 5.663], [-5.042, -0.89, 5.658], [-3.779, -5.338, 5.663], [-5.042, -4.453, 5.66], [-2.522, -4.447, 5.664], [-2.525, -0.895, 5.661], [-1.263, -1.781, 5.658], [-2.526, -7.122, 6.918], [-5.04, -3.556, 6.917], [-2.521, -3.553, 6.922], [-3.781, -2.672, 6.923], [-6.305, -6.236, 6.919], [-1.263, -2.669, 6.921], [-5.046, -7.12, 6.917], [-3.785, -6.239, 6.916], [-5.042, -0.909, 8.148], [-3.784, -1.76, 8.15], [-2.526, -4.473, 8.143], [-5.044, -4.471, 8.141], [-3.785, -5.322, 8.141], [-1.267, -1.759, 8.15], [-6.302, -5.32, 8.144], [-2.525, -0.907, 8.146], [-5.038, -0.309, 9.06], [-3.786, -5.919, 9.054], [-1.26, -2.354, 9.066], [-3.783, -2.354, 9.066], [-5.047, -3.876, 9.056], [-2.524, -3.874, 9.055], [-2.519, -0.31, 9.06], [-6.306, -5.92, 9.057], [-5.064, -1.202, 13.155], [-5.063, -6.892, 13.164], [-2.546, -5.468, 13.165], [-5.064, -4.046, 13.173], [-2.546, -2.62, 13.177], [-6.753, -6.886, 15.452], [-1.715, -1.187, 15.455], [-4.234, -5.462, 15.457], [-4.236, -2.61, 15.457], [-1.717, -4.037, 15.459], [-3.386, -1.184, 17.719], [-3.385, -6.881, 17.72], [-5.905, -5.458, 17.719], [-3.388, -4.032, 17.72], [-5.905, -2.608, 17.72], [-2.54, -2.607, 19.996], [-5.056, -1.183, 19.994], [-5.056, -6.879, 19.994], [-2.539, -5.454, 19.995], [-5.058, -4.031, 19.995]]}, "structure_relaxed_in_r2scan": {"lattice_angstrom": [[-5.035, 0.0, 0.0], [-2.518, -7.121, 0.0], [-2.195, -1.147, 36.445]], "species": ["Al", "Al", "Al", "Al", "Al", "Al", "Al", "Al", "Al", "Al", "H", "H", "H", "H", "H", "H", "H", "H", "C", "C", "C", "C", "C", "C", "C", "C", "C", "C", "C", "C", "C", "C", "C", "C", "C", "C", "C", "C", "C", "C", "C", "C", "C", "C", "C", "C", "C", "C", "C", "C", "C", "C", "C", "C", "C", "C", "C", "C", "C", "C", "C", "C", "C", "C", "C", "C", "C", "C", "C", "C", "C", "C", "C", "C", "C", "C", "C", "C", "C", "C", "C", "C", "C", "C", "C", "C", "C", "C", "C", "C", "C", "C", "C", "C", "C", "C", "C", "C", "C", "C", "C", "C", "C", "C", "C", "C", "C", "C", "C", "C", "C", "C", "C", "C", "C", "C", "C", "C", "C", "C", "C", "C", "H", "H", "H", "H", "H", "H", "H", "H", "Al", "Al", "Al", "Al", "Al", "Al", "Al", "Al", "Al", "Al", "Al", "Al", "Al", "Al", "Al", "Al", "Al", "Al", "Al", "Al"], "cartesian_positions_angstrom": [[-4.563, -5.759, -14.088], [-4.563, -0.062, -14.087], [-2.045, -4.335, -14.088], [-2.046, -1.486, -14.088], [-4.563, -2.911, -14.089], [-1.21, -0.061, -11.794], [-6.245, -5.758, -11.792], [-3.727, -4.332, -11.798], [-1.21, -2.909, -11.796], [-3.728, -1.486, -11.797], [-5.035, -3.875, -7.818], [-3.775, -5.916, -7.812], [-5.036, -0.317, -7.817], [-2.518, -3.874, -7.816], [-6.297, -5.913, -7.815], [-3.779, -2.355, -7.814], [-1.258, -2.354, -7.818], [-2.518, -0.317, -7.817], [-5.035, -4.468, -6.901], [-6.295, -5.322, -6.898], [-5.036, -0.909, -6.9], [-3.775, -5.322, -6.897], [-3.777, -1.762, -6.898], [-2.517, -4.468, -6.9], [-1.259, -1.763, -6.9], [-2.518, -0.909, -6.9], [-5.035, -3.558, -5.667], [-3.776, -6.237, -5.668], [-2.518, -7.121, -5.665], [-5.035, -7.121, -5.666], [-6.295, -6.236, -5.669], [-2.518, -3.558, -5.667], [-1.259, -2.674, -5.668], [-3.777, -2.674, -5.667], [-2.518, -0.891, -4.402], [-5.036, -4.45, -4.405], [-3.777, -5.344, -4.407], [-1.258, -1.782, -4.406], [-3.777, -1.782, -4.406], [-2.519, -4.449, -4.404], [-6.295, -5.344, -4.407], [-5.036, -0.891, -4.403], [-5.036, -3.561, -3.147], [-6.294, -6.231, -3.147], [-2.518, -3.561, -3.147], [-3.777, -6.231, -3.147], [-2.518, 0.0, -3.147], [-3.777, -2.67, -3.147], [0.0, 0.0, -3.147], [-1.259, -2.67, -3.147], [-3.777, -1.78, -1.888], [-5.036, -4.451, -1.888], [-1.259, -1.78, -1.888], [-2.518, -4.451, -1.888], [-3.777, -5.341, -1.888], [-2.518, -0.89, -1.888], [-6.294, -5.341, -1.888], [-5.036, -0.89, -1.888], [-2.518, 0.0, -0.629], [-3.777, -2.67, -0.629], [0.0, 0.0, -0.629], [-1.259, -2.67, -0.629], [-2.518, -3.561, -0.629], [-3.777, -6.231, -0.629], [-5.036, -3.561, -0.629], [-6.294, -6.231, -0.629], [-3.777, -5.341, 0.629], [-2.518, -0.89, 0.629], [-6.294, -5.341, 0.629], [-5.036, -0.89, 0.629], [-1.259, -1.78, 0.629], [-2.518, -4.451, 0.629], [-3.777, -1.78, 0.629], [-5.036, -4.451, 0.629], [-2.518, -3.561, 1.888], [-3.777, -6.231, 1.888], [-5.036, -3.561, 1.888], [-6.294, -6.231, 1.888], [0.0, 0.0, 1.888], [-1.259, -2.67, 1.888], [-2.518, 0.0, 1.888], [-3.777, -2.67, 1.888], [-1.259, -1.78, 3.147], [-2.518, -4.451, 3.147], [-3.777, -1.78, 3.147], [-5.036, -4.451, 3.147], [-6.294, -5.341, 3.147], [-5.036, -0.89, 3.147], [-3.777, -5.341, 3.147], [-2.518, -0.89, 3.147], [-6.295, -6.23, 4.406], [-5.036, -7.124, 4.407], [-3.779, -6.229, 4.406], [-3.778, -2.668, 4.406], [-2.519, -7.122, 4.405], [-1.261, -2.67, 4.406], [-2.519, -3.56, 4.406], [-5.036, -3.559, 4.405], [-6.296, -5.341, 5.664], [-3.779, -1.781, 5.667], [-5.037, -0.889, 5.665], [-3.778, -5.34, 5.665], [-5.037, -4.449, 5.664], [-2.518, -4.449, 5.666], [-2.52, -0.889, 5.667], [-1.26, -1.781, 5.666], [-2.519, -7.118, 6.927], [-5.037, -3.558, 6.927], [-2.519, -3.557, 6.927], [-3.778, -2.674, 6.928], [-6.296, -6.233, 6.927], [-1.261, -2.673, 6.928], [-5.037, -7.116, 6.927], [-3.777, -6.233, 6.926], [-5.036, -0.911, 8.155], [-3.778, -1.765, 8.16], [-2.52, -4.466, 8.16], [-5.038, -4.466, 8.161], [-3.778, -5.319, 8.156], [-1.26, -1.764, 8.16], [-6.297, -5.318, 8.157], [-2.519, -0.911, 8.155], [-5.037, -0.318, 9.072], [-3.777, -5.91, 9.074], [-1.261, -2.355, 9.077], [-3.78, -2.358, 9.077], [-5.038, -3.875, 9.078], [-2.519, -3.873, 9.076], [-2.521, -0.318, 9.072], [-6.298, -5.909, 9.074], [-5.063, -1.182, 13.059], [-5.063, -6.882, 13.06], [-2.546, -5.458, 13.06], [-5.063, -4.032, 13.054], [-2.546, -2.608, 13.053], [-6.735, -6.877, 15.35], [-1.7, -1.181, 15.348], [-4.219, -5.453, 15.348], [-4.218, -2.605, 15.346], [-1.7, -4.028, 15.347], [-3.395, -1.197, 17.685], [-3.395, -6.894, 17.684], [-5.912, -5.469, 17.685], [-3.394, -4.045, 17.684], [-5.912, -2.621, 17.684], [-2.541, -2.61, 20.017], [-5.059, -1.186, 20.017], [-5.059, -6.883, 20.017], [-2.541, -5.459, 20.016], [-5.059, -4.035, 20.018]]}}, {"contact_face": "(110)", "contact_strains_percent": [3.0, 3.0], "area_angstrom2": 35.9, "formula": "C104H16Al27", "electron_barrier_eV": 4.91, "hole_barrier_eV": 0.38, "interface_energy_J_per_m2": 0.23, "rough_electron_barriers_at_the_semiconductors_upper_and_lower_faces_from_the_field_in_its_middle_eV": [4.84, 4.98], "k_mesh": [6, 4, 1], "largest_force_eV_per_angstrom": 0.321, "relaxation_settled": true, "thickest_mixed_layer_angstrom": 0.0, "contact_atoms": 27, "contact_atoms_over_3.6_angstrom_from_the_semiconductors": 27, "structure_from_the_learned_potential": {"lattice_angstrom": [[5.035, 0.0, 0.0], [0.0, 7.121, 0.0], [0.57, -2.758, 34.372]], "species": ["Al", "Al", "Al", "Al", "Al", "Al", "Al", "Al", "Al", "H", "H", "H", "H", "H", "H", "H", "H", "C", "C", "C", "C", "C", "C", "C", "C", "C", "C", "C", "C", "C", "C", "C", "C", "C", "C", "C", "C", "C", "C", "C", "C", "C", "C", "C", "C", "C", "C", "C", "C", "C", "C", "C", "C", "C", "C", "C", "C", "C", "C", "C", "C", "C", "C", "C", "C", "C", "C", "C", "C", "C", "C", "C", "C", "C", "C", "C", "C", "C", "C", "C", "C", "C", "C", "C", "C", "C", "C", "C", "C", "C", "C", "C", "C", "C", "C", "C", "C", "C", "C", "C", "C", "C", "C", "C", "C", "C", "C", "C", "C", "C", "C", "C", "C", "C", "C", "C", "C", "C", "C", "C", "C", "H", "H", "H", "H", "H", "H", "H", "H", "Al", "Al", "Al", "Al", "Al", "Al", "Al", "Al", "Al", "Al", "Al", "Al", "Al", "Al", "Al", "Al", "Al", "Al"], "cartesian_positions_angstrom": [[3.397, 0.246, -13.872], [1.718, 2.619, -13.871], [0.04, 4.993, -13.87], [2.557, 5.007, -12.384], [4.236, 2.633, -12.383], [0.878, 0.259, -12.382], [0.041, 5.005, -11.163], [3.398, 0.258, -11.165], [1.722, 2.633, -11.162], [-0.002, 3.241, -7.815], [3.785, 4.77, -7.811], [0.01, 6.8, -7.81], [1.262, 4.763, -7.804], [1.265, 1.209, -7.82], [2.52, 6.804, -7.808], [2.516, 3.242, -7.81], [3.771, 1.203, -7.809], [-0.002, 2.65, -6.896], [2.524, 6.21, -6.892], [0.006, 6.21, -6.891], [3.784, 5.357, -6.89], [1.264, 5.359, -6.889], [1.256, 1.794, -6.897], [2.515, 2.648, -6.894], [3.775, 1.8, -6.894], [3.777, 4.442, -5.662], [1.26, 4.445, -5.659], [0.0, 0.003, -5.665], [2.519, 0.004, -5.665], [0.003, 3.56, -5.664], [1.26, 0.885, -5.664], [2.517, 3.56, -5.666], [3.777, 0.887, -5.664], [1.259, 5.339, -4.404], [3.776, 5.338, -4.406], [1.263, 1.776, -4.407], [0.001, 6.231, -4.406], [2.516, 6.232, -4.407], [2.521, 2.672, -4.406], [3.778, 1.777, -4.402], [0.002, 2.669, -4.404], [0.0, 0.0, -3.147], [3.777, 4.451, -3.147], [0.0, 3.561, -3.147], [3.777, 0.89, -3.147], [2.518, 0.0, -3.147], [1.259, 4.451, -3.147], [2.518, 3.561, -3.147], [1.259, 0.89, -3.147], [1.259, 1.78, -1.888], [0.0, 6.231, -1.888], [1.259, 5.341, -1.888], [0.0, 2.67, -1.888], [3.777, 1.78, -1.888], [2.518, 6.231, -1.888], [3.777, 5.341, -1.888], [2.518, 2.67, -1.888], [2.518, 3.561, -0.629], [1.259, 0.89, -0.629], [2.518, 0.0, -0.629], [1.259, 4.451, -0.629], [0.0, 3.561, -0.629], [3.777, 0.89, -0.629], [0.0, 0.0, -0.629], [3.777, 4.451, -0.629], [3.777, 5.341, 0.629], [2.518, 2.67, 0.629], [3.777, 1.78, 0.629], [2.518, 6.231, 0.629], [1.259, 5.341, 0.629], [0.0, 2.67, 0.629], [1.259, 1.78, 0.629], [0.0, 6.231, 0.629], [0.0, 0.0, 1.888], [3.777, 4.451, 1.888], [0.0, 3.561, 1.888], [3.777, 0.89, 1.888], [2.518, 0.0, 1.888], [1.259, 4.451, 1.888], [2.518, 3.561, 1.888], [1.259, 0.89, 1.888], [1.259, 1.78, 3.147], [0.0, 6.231, 3.147], [1.259, 5.341, 3.147], [0.0, 2.67, 3.147], [3.777, 1.78, 3.147], [2.518, 6.231, 3.147], [3.777, 5.341, 3.147], [2.518, 2.67, 3.147], [3.78, 0.893, 4.405], [1.261, 0.888, 4.404], [1.257, 4.452, 4.4], [2.522, 0.001, 4.403], [-0.002, 3.562, 4.402], [5.037, -0.001, 4.406], [3.775, 4.451, 4.404], [2.516, 3.562, 4.404], [3.775, 1.787, 5.66], [3.781, 5.34, 5.659], [1.258, 1.779, 5.66], [0.003, 2.675, 5.661], [1.263, 5.337, 5.661], [0.003, 6.23, 5.664], [2.523, 6.231, 5.661], [2.513, 2.673, 5.66], [3.781, 4.449, 6.918], [1.26, 0.881, 6.915], [5.041, 3.569, 6.919], [2.521, 3.568, 6.917], [-0.0, 0.003, 6.922], [3.778, 0.888, 6.914], [2.521, 0.004, 6.918], [1.264, 4.451, 6.924], [3.775, 5.361, 8.148], [0.005, 2.655, 8.145], [-0.002, 6.217, 8.156], [2.521, 2.65, 8.141], [2.518, 6.214, 8.145], [1.261, 1.797, 8.141], [3.783, 1.8, 8.142], [1.258, 5.366, 8.15], [3.778, 4.762, 9.062], [0.005, 3.254, 9.058], [1.261, 1.193, 9.051], [2.52, 3.249, 9.056], [5.034, 6.811, 9.074], [2.523, 6.808, 9.062], [3.782, 1.206, 9.059], [1.263, 4.772, 9.068], [3.961, 4.594, 12.32], [2.286, 6.966, 12.319], [0.605, 2.22, 12.326], [4.8, 6.966, 13.538], [1.442, 4.595, 13.539], [3.121, 2.22, 13.542], [2.284, 6.969, 15.028], [3.962, 4.595, 15.028], [0.605, 2.221, 15.032], [4.802, 6.972, 16.365], [1.445, 4.599, 16.366], [3.124, 2.225, 16.368], [2.288, 6.973, 17.765], [3.966, 4.599, 17.764], [0.61, 2.226, 17.766], [4.806, 6.98, 19.164], [1.449, 4.606, 19.165], [3.127, 2.233, 19.166]]}, "structure_relaxed_in_r2scan": {"lattice_angstrom": [[5.035, 0.0, 0.0], [0.0, 7.121, 0.0], [0.565, -2.768, 34.299]], "species": ["Al", "Al", "Al", "Al", "Al", "Al", "Al", "Al", "Al", "H", "H", "H", "H", "H", "H", "H", "H", "C", "C", "C", "C", "C", "C", "C", "C", "C", "C", "C", "C", "C", "C", "C", "C", "C", "C", "C", "C", "C", "C", "C", "C", "C", "C", "C", "C", "C", "C", "C", "C", "C", "C", "C", "C", "C", "C", "C", "C", "C", "C", "C", "C", "C", "C", "C", "C", "C", "C", "C", "C", "C", "C", "C", "C", "C", "C", "C", "C", "C", "C", "C", "C", "C", "C", "C", "C", "C", "C", "C", "C", "C", "C", "C", "C", "C", "C", "C", "C", "C", "C", "C", "C", "C", "C", "C", "C", "C", "C", "C", "C", "C", "C", "C", "C", "C", "C", "C", "C", "C", "C", "C", "C", "H", "H", "H", "H", "H", "H", "H", "H", "Al", "Al", "Al", "Al", "Al", "Al", "Al", "Al", "Al", "Al", "Al", "Al", "Al", "Al", "Al", "Al", "Al", "Al"], "cartesian_positions_angstrom": [[3.398, 0.246, -13.78], [1.72, 2.62, -13.781], [0.041, 4.994, -13.78], [2.559, 4.994, -12.367], [4.237, 2.62, -12.368], [0.88, 0.247, -12.367], [0.041, 4.994, -11.073], [3.398, 0.247, -11.073], [1.72, 2.621, -11.074], [-0.004, 3.244, -7.817], [3.776, 4.766, -7.81], [0.005, 6.804, -7.81], [1.261, 4.767, -7.81], [1.253, 1.207, -7.814], [2.52, 6.806, -7.81], [2.514, 3.247, -7.815], [3.768, 1.21, -7.816], [0.0, 2.65, -6.901], [2.517, 6.209, -6.895], [-0.002, 6.208, -6.896], [3.774, 5.361, -6.894], [1.258, 5.361, -6.894], [1.258, 1.798, -6.897], [2.516, 2.648, -6.902], [3.776, 1.799, -6.897], [3.776, 4.439, -5.673], [1.26, 4.441, -5.673], [-0.0, 0.003, -5.67], [2.519, 0.005, -5.669], [0.001, 3.561, -5.67], [1.258, 0.884, -5.669], [2.517, 3.56, -5.671], [3.777, 0.886, -5.668], [1.262, 5.336, -4.41], [3.779, 5.337, -4.411], [1.259, 1.78, -4.408], [0.003, 6.232, -4.408], [2.52, 6.232, -4.407], [2.518, 2.672, -4.406], [3.776, 1.78, -4.407], [-0.0, 2.671, -4.405], [0.0, 0.0, -3.147], [3.777, 4.451, -3.147], [0.0, 3.561, -3.147], [3.777, 0.89, -3.147], [2.518, 0.0, -3.147], [1.259, 4.451, -3.147], [2.518, 3.561, -3.147], [1.259, 0.89, -3.147], [1.259, 1.78, -1.888], [0.0, 6.231, -1.888], [1.259, 5.341, -1.888], [0.0, 2.67, -1.888], [3.777, 1.78, -1.888], [2.518, 6.231, -1.888], [3.777, 5.341, -1.888], [2.518, 2.67, -1.888], [2.518, 3.561, -0.629], [1.259, 0.89, -0.629], [2.518, 0.0, -0.629], [1.259, 4.451, -0.629], [0.0, 3.561, -0.629], [3.777, 0.89, -0.629], [0.0, 0.0, -0.629], [3.777, 4.451, -0.629], [3.777, 5.341, 0.629], [2.518, 2.67, 0.629], [3.777, 1.78, 0.629], [2.518, 6.231, 0.629], [1.259, 5.341, 0.629], [0.0, 2.67, 0.629], [1.259, 1.78, 0.629], [0.0, 6.231, 0.629], [0.0, 0.0, 1.888], [3.777, 4.451, 1.888], [0.0, 3.561, 1.888], [3.777, 0.89, 1.888], [2.518, 0.0, 1.888], [1.259, 4.451, 1.888], [2.518, 3.561, 1.888], [1.259, 0.89, 1.888], [1.259, 1.78, 3.147], [0.0, 6.231, 3.147], [1.259, 5.341, 3.147], [0.0, 2.67, 3.147], [3.777, 1.78, 3.147], [2.518, 6.231, 3.147], [3.777, 5.341, 3.147], [2.518, 2.67, 3.147], [3.776, 0.891, 4.407], [1.258, 0.892, 4.407], [1.262, 4.453, 4.411], [2.517, 0.001, 4.407], [0.004, 3.562, 4.407], [5.035, 0.001, 4.405], [3.778, 4.45, 4.406], [2.519, 3.56, 4.407], [3.779, 1.776, 5.668], [3.776, 5.338, 5.67], [1.258, 1.78, 5.668], [-0.002, 2.672, 5.665], [1.258, 5.342, 5.668], [-0.0, 6.234, 5.666], [2.517, 6.232, 5.664], [2.521, 2.67, 5.666], [3.775, 4.445, 6.934], [1.258, 0.886, 6.93], [5.034, 3.565, 6.927], [2.516, 3.564, 6.929], [-0.001, 0.005, 6.93], [3.777, 0.888, 6.933], [2.518, 0.004, 6.927], [1.257, 4.448, 6.927], [3.782, 5.361, 8.159], [-0.001, 2.655, 8.159], [-0.0, 6.213, 8.158], [2.515, 2.654, 8.159], [2.522, 6.209, 8.156], [1.256, 1.802, 8.155], [3.774, 1.803, 8.162], [1.259, 5.361, 8.159], [3.773, 4.764, 9.074], [0.006, 3.248, 9.075], [1.258, 1.208, 9.07], [2.521, 3.25, 9.074], [5.025, 6.805, 9.074], [2.513, 6.805, 9.072], [3.778, 1.207, 9.076], [1.247, 4.771, 9.078], [3.964, 4.598, 12.308], [2.285, 6.971, 12.308], [0.606, 2.224, 12.311], [4.802, 6.971, 13.6], [1.446, 4.598, 13.6], [3.124, 2.224, 13.601], [2.285, 6.972, 15.014], [3.963, 4.598, 15.014], [0.606, 2.225, 15.016], [4.802, 6.972, 16.376], [1.445, 4.599, 16.376], [3.124, 2.225, 16.376], [2.285, 6.973, 17.767], [3.963, 4.599, 17.767], [0.606, 2.225, 17.768], [4.803, 6.973, 19.158], [1.446, 4.6, 19.159], [3.124, 2.226, 19.158]]}}, {"contact_face": "(100)", "contact_strains_percent": [-0.3, -6.0], "area_angstrom2": 44.8, "formula": "C140H20Al42", "electron_barrier_eV": 4.91, "hole_barrier_eV": 0.39, "interface_energy_J_per_m2": 0.22, "k_mesh": [4, 4, 1], "largest_force_eV_per_angstrom": 0.244, "relaxation_settled": true, "thickest_mixed_layer_angstrom": 0.0, "contact_atoms": 42, "contact_atoms_over_3.6_angstrom_from_the_semiconductors": 42, "structure_from_the_learned_potential": {"lattice_angstrom": [[-5.035, 3.561, 0.0], [-2.518, -7.121, 0.0], [1.717, 0.9, 37.347]], "species": ["Al", "Al", "Al", "Al", "Al", "Al", "Al", "Al", "Al", "Al", "Al", "Al", "H", "H", "H", "H", "H", "H", "H", "H", "H", "H", "C", "C", "C", "C", "C", "C", "C", "C", "C", "C", "C", "C", "C", "C", "C", "C", "C", "C", "C", "C", "C", "C", "C", "C", "C", "C", "C", "C", "C", "C", "C", "C", "C", "C", "C", "C", "C", "C", "C", "C", "C", "C", "C", "C", "C", "C", "C", "C", "C", "C", "C", "C", "C", "C", "C", "C", "C", "C", "C", "C", "C", "C", "C", "C", "C", "C", "C", "C", "C", "C", "C", "C", "C", "C", "C", "C", "C", "C", "C", "C", "C", "C", "C", "C", "C", "C", "C", "C", "C", "C", "C", "C", "C", "C", "C", "C", "C", "C", "C", "C", "C", "C", "C", "C", "C", "C", "C", "C", "C", "C", "C", "C", "C", "C", "C", "C", "C", "C", "C", "C", "C", "C", "C", "C", "C", "C", "C", "C", "C", "C", "C", "C", "C", "C", "C", "C", "C", "C", "C", "C", "H", "H", "H", "H", "H", "H", "H", "H", "H", "H", "Al", "Al", "Al", "Al", "Al", "Al", "Al", "Al", "Al", "Al", "Al", "Al", "Al", "Al", "Al", "Al", "Al", "Al", "Al", "Al", "Al", "Al", "Al", "Al", "Al", "Al", "Al", "Al", "Al", "Al"], "cartesian_positions_angstrom": [[-2.49, -3.621, -14.504], [-1.231, -0.061, -14.502], [-6.267, -2.435, -14.504], [-5.008, -4.809, -14.504], [-3.75, -1.247, -14.503], [-5.008, 1.126, -14.502], [-3.115, -5.402, -12.419], [-1.86, -1.84, -12.418], [-4.376, -3.029, -12.422], [-3.117, 0.532, -12.419], [-4.374, 2.904, -12.418], [-5.638, -0.655, -12.418], [-6.301, -2.094, -9.065], [-3.786, -2.091, -9.064], [-2.517, -0.574, -9.062], [-3.782, 1.466, -9.064], [-3.775, -5.64, -9.052], [-5.037, -0.57, -9.063], [-2.518, -4.137, -9.065], [-5.03, -4.133, -9.065], [-5.04, 2.986, -9.056], [-1.257, -2.083, -9.06], [-2.522, 0.021, -8.145], [-5.039, -3.541, -8.146], [-3.782, 0.874, -8.146], [-6.297, -2.686, -8.146], [-3.781, -2.686, -8.147], [-1.261, -2.686, -8.148], [-1.262, 0.875, -8.142], [-5.039, 0.02, -8.143], [-2.52, -7.098, -8.142], [-2.52, -3.54, -8.148], [-6.299, -1.774, -6.918], [-3.783, -1.778, -6.914], [-5.043, -4.454, -6.914], [-1.263, -1.772, -6.922], [-2.525, -0.894, -6.919], [-5.041, -0.892, -6.916], [-3.786, 1.783, -6.916], [-3.781, -5.335, -6.914], [-5.041, 2.671, -6.914], [-2.522, -4.452, -6.921], [-7.555, -3.56, -5.654], [-2.521, -0.0, -5.664], [-5.042, -3.56, -5.657], [-6.299, -2.666, -5.66], [-3.782, -2.672, -5.657], [-1.261, -2.667, -5.667], [-3.78, -6.234, -5.662], [-5.039, 0.001, -5.66], [-3.78, 0.889, -5.66], [-2.52, -3.56, -5.663], [-2.52, -0.888, -4.408], [-5.035, 2.666, -4.403], [-5.04, -4.451, -4.403], [-5.036, -0.89, -4.405], [-2.521, -4.451, -4.406], [-6.296, -1.779, -4.403], [-3.776, 1.776, -4.406], [-1.262, -1.781, -4.407], [-3.778, -1.78, -4.403], [-3.781, -5.342, -4.407], [-2.518, 0.0, -3.147], [-3.777, -2.67, -3.147], [-5.036, -3.561, -3.147], [-3.777, 0.89, -3.147], [0.0, 0.0, -3.147], [-1.259, -2.67, -3.147], [-2.518, -3.561, -3.147], [-1.259, 0.89, -3.147], [-5.036, 0.0, -3.147], [-6.294, -2.67, -3.147], [-3.777, -5.341, -1.888], [-2.518, -0.89, -1.888], [-3.777, -1.78, -1.888], [-5.036, -4.451, -1.888], [-6.294, -1.78, -1.888], [-5.036, 2.67, -1.888], [-1.259, -1.78, -1.888], [-2.518, -4.451, -1.888], [-3.777, 1.78, -1.888], [-5.036, -0.89, -1.888], [-2.518, -3.561, -0.629], [-1.259, 0.89, -0.629], [-2.518, 0.0, -0.629], [-3.777, -2.67, -0.629], [-5.036, 0.0, -0.629], [-6.294, -2.67, -0.629], [0.0, 0.0, -0.629], [-1.259, -2.67, -0.629], [-5.036, -3.561, -0.629], [-3.777, 0.89, -0.629], [-1.259, -1.78, 0.629], [-2.518, -4.451, 0.629], [-3.777, -5.341, 0.629], [-2.518, -0.89, 0.629], [-3.777, 1.78, 0.629], [-5.036, -0.89, 0.629], [-6.294, -1.78, 0.629], [-5.036, 2.67, 0.629], [-3.777, -1.78, 0.629], [-5.036, -4.451, 0.629], [0.0, 0.0, 1.888], [-1.259, -2.67, 1.888], [-2.518, -3.561, 1.888], [-1.259, 0.89, 1.888], [-5.036, -3.561, 1.888], [-3.777, 0.89, 1.888], [-5.036, 0.0, 1.888], [-6.294, -2.67, 1.888], [-2.518, 0.0, 1.888], [-3.777, -2.67, 1.888], [-6.294, -1.78, 3.147], [-5.036, 2.67, 3.147], [-1.259, -1.78, 3.147], [-2.518, -4.451, 3.147], [-3.777, -1.78, 3.147], [-5.036, -4.451, 3.147], [-3.777, 1.78, 3.147], [-5.036, -0.89, 3.147], [-3.777, -5.341, 3.147], [-2.518, -0.89, 3.147], [-1.26, 0.891, 4.406], [-3.777, 0.893, 4.406], [-6.296, -2.67, 4.406], [-3.778, -2.668, 4.406], [-2.519, -0.001, 4.409], [-5.036, -3.561, 4.408], [-7.556, -3.562, 4.406], [-5.034, -0.002, 4.406], [-2.521, -3.562, 4.406], [-1.26, -2.673, 4.405], [-5.033, -4.452, 5.665], [-5.038, 2.666, 5.661], [-3.774, -5.345, 5.664], [-2.517, -4.45, 5.664], [-2.516, -0.892, 5.665], [-3.776, 1.778, 5.667], [-5.034, -0.892, 5.665], [-6.295, -1.783, 5.666], [-3.774, -1.785, 5.668], [-1.26, -1.788, 5.665], [-2.518, -7.124, 6.92], [-2.517, -0.002, 6.926], [-2.517, -3.563, 6.926], [-3.774, 0.886, 6.923], [-5.034, 0.001, 6.923], [-5.035, -3.559, 6.925], [-1.259, -2.677, 6.925], [-6.295, -2.676, 6.922], [-3.774, -2.677, 6.926], [-1.259, 0.885, 6.922], [-1.26, -1.767, 8.155], [-2.518, -0.913, 8.156], [-5.037, 2.65, 8.155], [-3.778, 1.797, 8.154], [-5.036, -0.913, 8.15], [-3.778, -5.327, 8.152], [-6.293, -1.767, 8.154], [-3.777, -1.766, 8.156], [-2.518, -4.475, 8.156], [-5.036, -4.471, 8.153], [-5.031, 3.244, 9.072], [-1.259, -2.361, 9.073], [-3.781, 1.206, 9.074], [-3.776, -5.926, 9.066], [-5.034, -0.317, 9.066], [-6.295, -2.357, 9.074], [-3.775, -2.363, 9.072], [-2.522, -0.315, 9.072], [-2.518, -3.881, 9.074], [-5.032, -3.875, 9.069], [-3.928, -5.691, 12.47], [-5.181, 2.616, 12.476], [-2.662, -2.131, 12.471], [-5.184, -3.314, 12.475], [-6.443, -0.942, 12.474], [-3.925, 0.239, 12.474], [-3.294, 2.024, 14.559], [-3.294, -3.91, 14.557], [-7.071, -2.723, 14.559], [-2.034, -0.35, 14.558], [-5.811, 0.837, 14.56], [-4.552, -1.537, 14.56], [-3.92, -5.691, 16.636], [-5.179, 2.617, 16.637], [-3.919, 0.243, 16.638], [-2.661, -2.131, 16.637], [-6.438, -0.944, 16.638], [-5.179, -3.318, 16.637], [-2.032, -0.35, 18.701], [-5.808, 0.837, 18.702], [-4.55, -1.537, 18.701], [-3.291, -3.911, 18.701], [-7.068, -2.724, 18.702], [-3.291, 2.024, 18.702], [-2.66, -2.132, 20.766], [-6.436, -0.945, 20.766], [-5.177, -3.319, 20.767], [-3.919, -5.692, 20.767], [-5.177, 2.616, 20.767], [-3.918, 0.242, 20.767]]}, "structure_relaxed_in_r2scan": {"lattice_angstrom": [[-5.035, 3.561, 0.0], [-2.518, -7.121, 0.0], [1.717, 0.898, 37.388]], "species": ["Al", "Al", "Al", "Al", "Al", "Al", "Al", "Al", "Al", "Al", "Al", "Al", "H", "H", "H", "H", "H", "H", "H", "H", "H", "H", "C", "C", "C", "C", "C", "C", "C", "C", "C", "C", "C", "C", "C", "C", "C", "C", "C", "C", "C", "C", "C", "C", "C", "C", "C", "C", "C", "C", "C", "C", "C", "C", "C", "C", "C", "C", "C", "C", "C", "C", "C", "C", "C", "C", "C", "C", "C", "C", "C", "C", "C", "C", "C", "C", "C", "C", "C", "C", "C", "C", "C", "C", "C", "C", "C", "C", "C", "C", "C", "C", "C", "C", "C", "C", "C", "C", "C", "C", "C", "C", "C", "C", "C", "C", "C", "C", "C", "C", "C", "C", "C", "C", "C", "C", "C", "C", "C", "C", "C", "C", "C", "C", "C", "C", "C", "C", "C", "C", "C", "C", "C", "C", "C", "C", "C", "C", "C", "C", "C", "C", "C", "C", "C", "C", "C", "C", "C", "C", "C", "C", "C", "C", "C", "C", "C", "C", "C", "C", "C", "C", "H", "H", "H", "H", "H", "H", "H", "H", "H", "H", "Al", "Al", "Al", "Al", "Al", "Al", "Al", "Al", "Al", "Al", "Al", "Al", "Al", "Al", "Al", "Al", "Al", "Al", "Al", "Al", "Al", "Al", "Al", "Al", "Al", "Al", "Al", "Al", "Al", "Al"], "cartesian_positions_angstrom": [[-2.489, -3.622, -14.4], [-1.23, -0.062, -14.4], [-6.266, -2.435, -14.399], [-5.007, -4.809, -14.398], [-3.748, -1.249, -14.398], [-5.007, 1.125, -14.399], [-3.12, -5.402, -12.262], [-1.86, -1.842, -12.262], [-4.378, -3.028, -12.259], [-3.119, 0.532, -12.26], [-4.378, 2.906, -12.261], [-5.636, -0.655, -12.26], [-6.292, -2.096, -9.075], [-3.774, -2.095, -9.076], [-2.516, -0.58, -9.07], [-3.773, 1.463, -9.07], [-3.776, -5.652, -9.068], [-5.037, -0.572, -9.073], [-2.519, -4.138, -9.078], [-5.033, -4.136, -9.076], [-5.034, 2.986, -9.07], [-1.264, -2.099, -9.069], [-2.518, 0.018, -8.155], [-5.035, -3.543, -8.158], [-3.776, 0.87, -8.153], [-6.292, -2.687, -8.157], [-3.778, -2.688, -8.158], [-1.262, -2.692, -8.152], [-1.259, 0.871, -8.154], [-5.036, 0.019, -8.154], [-2.516, -7.1, -8.154], [-2.521, -3.544, -8.161], [-6.293, -1.774, -6.928], [-3.775, -1.775, -6.928], [-5.035, -4.455, -6.929], [-1.256, -1.776, -6.923], [-2.515, -0.894, -6.926], [-5.033, -0.893, -6.925], [-3.776, 1.782, -6.924], [-3.776, -5.335, -6.927], [-5.031, 2.667, -6.926], [-2.517, -4.452, -6.927], [-7.552, -3.558, -5.667], [-2.516, 0.0, -5.665], [-5.032, -3.563, -5.666], [-6.29, -2.669, -5.669], [-3.774, -2.668, -5.667], [-1.255, -2.672, -5.662], [-3.774, -6.228, -5.665], [-5.032, -0.002, -5.662], [-3.774, 0.892, -5.66], [-2.517, -3.561, -5.663], [-2.517, -0.891, -4.406], [-5.033, 2.674, -4.408], [-5.034, -4.449, -4.406], [-5.033, -0.892, -4.404], [-2.513, -4.452, -4.405], [-6.292, -1.783, -4.408], [-3.776, 1.783, -4.403], [-1.257, -1.779, -4.405], [-3.776, -1.783, -4.406], [-3.776, -5.338, -4.407], [-2.518, 0.0, -3.147], [-3.777, -2.67, -3.147], [-5.036, -3.561, -3.147], [-3.777, 0.89, -3.147], [0.0, 0.0, -3.147], [-1.259, -2.67, -3.147], [-2.518, -3.561, -3.147], [-1.259, 0.89, -3.147], [-5.036, 0.0, -3.147], [-6.294, -2.67, -3.147], [-3.777, -5.341, -1.888], [-2.518, -0.89, -1.888], [-3.777, -1.78, -1.888], [-5.036, -4.451, -1.888], [-6.294, -1.78, -1.888], [-5.036, 2.67, -1.888], [-1.259, -1.78, -1.888], [-2.518, -4.451, -1.888], [-3.777, 1.78, -1.888], [-5.036, -0.89, -1.888], [-2.518, -3.561, -0.629], [-1.259, 0.89, -0.629], [-2.518, 0.0, -0.629], [-3.777, -2.67, -0.629], [-5.036, 0.0, -0.629], [-6.294, -2.67, -0.629], [0.0, 0.0, -0.629], [-1.259, -2.67, -0.629], [-5.036, -3.561, -0.629], [-3.777, 0.89, -0.629], [-1.259, -1.78, 0.629], [-2.518, -4.451, 0.629], [-3.777, -5.341, 0.629], [-2.518, -0.89, 0.629], [-3.777, 1.78, 0.629], [-5.036, -0.89, 0.629], [-6.294, -1.78, 0.629], [-5.036, 2.67, 0.629], [-3.777, -1.78, 0.629], [-5.036, -4.451, 0.629], [0.0, 0.0, 1.888], [-1.259, -2.67, 1.888], [-2.518, -3.561, 1.888], [-1.259, 0.89, 1.888], [-5.036, -3.561, 1.888], [-3.777, 0.89, 1.888], [-5.036, 0.0, 1.888], [-6.294, -2.67, 1.888], [-2.518, 0.0, 1.888], [-3.777, -2.67, 1.888], [-6.294, -1.78, 3.147], [-5.036, 2.67, 3.147], [-1.259, -1.78, 3.147], [-2.518, -4.451, 3.147], [-3.777, -1.78, 3.147], [-5.036, -4.451, 3.147], [-3.777, 1.78, 3.147], [-5.036, -0.89, 3.147], [-3.777, -5.341, 3.147], [-2.518, -0.89, 3.147], [-1.259, 0.89, 4.406], [-3.779, 0.893, 4.409], [-6.291, -2.672, 4.405], [-3.773, -2.67, 4.407], [-2.521, 0.001, 4.406], [-5.032, -3.562, 4.408], [-7.554, -3.559, 4.404], [-5.038, -0.0, 4.406], [-2.517, -3.562, 4.406], [-1.259, -2.668, 4.409], [-5.034, -4.454, 5.666], [-5.036, 2.675, 5.664], [-3.775, -5.344, 5.666], [-2.517, -4.45, 5.665], [-2.517, -0.886, 5.666], [-3.779, 1.78, 5.669], [-5.036, -0.886, 5.668], [-6.294, -1.78, 5.663], [-3.776, -1.776, 5.662], [-1.26, -1.778, 5.668], [-2.509, -7.118, 6.929], [-2.515, 0.005, 6.929], [-2.523, -3.556, 6.926], [-3.776, 0.884, 6.93], [-5.04, 0.008, 6.928], [-5.035, -3.559, 6.926], [-1.264, -2.673, 6.929], [-6.288, -2.671, 6.927], [-3.78, -2.67, 6.925], [-1.252, 0.882, 6.928], [-1.259, -1.76, 8.158], [-2.517, -0.904, 8.162], [-5.035, 2.652, 8.159], [-3.776, 1.799, 8.158], [-5.036, -0.904, 8.158], [-3.772, -5.326, 8.158], [-6.292, -1.762, 8.158], [-3.777, -1.756, 8.154], [-2.515, -4.47, 8.155], [-5.032, -4.474, 8.154], [-5.034, 3.246, 9.076], [-1.26, -2.358, 9.072], [-3.776, 1.205, 9.074], [-3.772, -5.926, 9.071], [-5.036, -0.309, 9.074], [-6.294, -2.356, 9.075], [-3.775, -2.35, 9.07], [-2.516, -0.308, 9.077], [-2.516, -3.876, 9.072], [-5.032, -3.878, 9.069], [-3.922, -5.692, 12.284], [-5.18, 2.617, 12.283], [-2.663, -2.13, 12.286], [-5.18, -3.318, 12.286], [-6.44, -0.944, 12.285], [-3.922, 0.243, 12.287], [-3.292, 2.023, 14.422], [-3.292, -3.911, 14.422], [-7.068, -2.724, 14.421], [-2.033, -0.35, 14.422], [-5.81, 0.837, 14.422], [-4.551, -1.537, 14.423], [-3.921, -5.691, 16.561], [-5.18, 2.617, 16.56], [-3.921, 0.243, 16.561], [-2.662, -2.13, 16.561], [-6.439, -0.944, 16.561], [-5.18, -3.317, 16.561], [-2.032, -0.35, 18.703], [-5.808, 0.837, 18.703], [-4.55, -1.537, 18.703], [-3.291, -3.911, 18.703], [-7.067, -2.724, 18.703], [-3.29, 2.023, 18.703], [-2.661, -2.13, 20.846], [-6.438, -0.943, 20.846], [-5.179, -3.317, 20.846], [-3.92, -5.691, 20.846], [-5.179, 2.617, 20.846], [-3.92, 0.244, 20.846]]}}], "notes_on_the_results": {"notes": ["at hole barriers under 0.59 eV the Fermi level is inside r²SCAN's own valence band, whose holes may hold the barrier up"]}, "run_times": ["structure search with the learned potential PET-MAD, 3 runs (147 to 202 atoms): 1,111 to 1,632 s each on 16 vCPUs (AMD EPYC, Intel Xeon).", "r²SCAN relaxation in our DFT code, 3 runs (147 to 202 atoms): 142 to 184 s each on 16 vCPUs (AMD EPYC).", "r²SCAN single point in our DFT code, 3 runs (147 to 202 atoms): 115 to 291 s each on 16 vCPUs (AMD EPYC, Intel Xeon)."]}